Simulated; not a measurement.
{"formula": "C12H9NO3", "space_group": "P-1", "property": "spin–orbit splittings at the band edges", "method": {"name": "r²SCAN with spin–orbit coupling", "program": "dft", "known_error": "In our tests on 11 semiconductors with no atom heavier than tellurium, r²SCAN's split-off energies were typically 5% under the measured ones (in Carrier and Wei, arXiv:cond-mat/0403409), while its gaps are usually too narrow, and its spin splittings have had only one test against measurement (Sakano et al., arXiv:1205.3005)."}, "notes": ["The bands, and so the gap, were made self-consistent with spin–orbit coupling, with no atom moved.", "The crystal has an inversion, which with time reversal keeps every level twofold, so no band's spins are split.", "Coordinates of k are in the reciprocal axes of the conventional cell."], "caution": "The crystal's structure or ground state is in some doubt; see the notes after the results.", "structure": {"cell": {"a": 4.787, "b": 9.549, "c": 11.061, "alpha": 87.31, "beta": 77.94, "gamma": 81.27}, "sites": [["C", "2i", 0.02, 0.1996, 0.1849], ["C", "2i", 0.031, 1.0106, 0.6854], ["C", "2i", 0.0744, 0.1196, 0.2892], ["C", "2i", 0.1462, 0.8504, 0.8872], ["C", "2i", 0.195, 0.0576, 0.7607], ["C", "2i", 0.2297, 0.173, 0.3675], ["C", "2i", 0.2578, 0.9772, 0.862], ["C", "2i", 0.2664, 0.5927, 0.3357], ["C", "2i", 0.3569, 0.2242, 0.435], ["C", "2i", 0.3855, 0.6611, 0.4226], ["C", "2i", 0.4924, 0.2833, 0.5106], ["C", "2i", 0.5071, 0.5179, 0.2344], ["H", "2i", -0.0146, 0.0733, 0.6057], ["H", "2i", 0.1069, 0.298, 0.1624], ["H", "2i", 0.126, 0.6711, 0.2914], ["H", "2i", 0.1333, 0.5146, 0.3829], ["H", "2i", 0.2795, 0.1569, 0.7394], ["H", "2i", 0.2907, 0.5247, 0.103], ["H", "2i", 0.3878, 0.0125, 0.9202], ["H", "2i", 0.3597, 0.5647, 0.7227], ["H", "2i", 0.3564, 0.4052, 0.812], ["O", "2i", 0.0665, 0.6669, 0.027], ["O", "2i", 0.3905, 0.4513, 0.1492], ["O", "2i", 0.3877, 0.7959, 0.0473], ["N", "2i", 0.2052, 0.7656, 0.9942]], "relaxed_in": "r²SCAN+rVV10", "starting_structure": "a measured one from the Crystallography Open Database"}, "values": {"r²SCAN_gap_without_the_coupling_eV": 1.69, "r²SCAN_gap_with_the_coupling_eV": 1.69, "valence_top_at": "zone-boundary point k = (0.5, 0.5, 0.5)", "conduction_bottom_at": "near k = (0.48, 0.43, 0.08)", "valence_spin_splitting_meV": 0, "valence_spin_splitting_coefficient_α_eV_Å": 0, "conduction_spin_splitting_meV": 0, "conduction_spin_splitting_coefficient_α_eV_Å": 0}, "ground_state": {"method": "r²SCAN+rVV10", "program": "dft", "energy_above_hull_meV_per_atom": 474, "magnetic_order": "none"}, "notes_on_the_results": {"notes": ["Without the coupling, neither edge is a threefold level that lies clear of the other bands, so no split-off energy is given.", "The remaining notes are on the crystal's structure and ground state.", "Its volume ends 9% smaller than in the measured structure from which it began. The calculation leaves out thermal and zero-point expansion.", "In our tests on crystals of molecules, so narrow a gap in r²SCAN+rVV10 was typically 25 to 40% narrower than HSE06's, which may itself be too narrow."]}, "run_times": {"this_property": ["r²SCAN single point, 2 runs (50 atoms): 6 s (20 k-points) and 12 s (84 k-points) on 16 vCPUs (AMD EPYC).", "r²SCAN single point with band energies, 3 runs (50 atoms, 20 k-points): from 9 s (bands at 45 k-points) to 11 s (bands at 15 k-points) on 16 vCPUs, summing to 31 s.", "r²SCAN+SOC single point with band energies (50 atoms, 20 k-points, with a search for the band edges over many further k-points): 22 s on 16 vCPUs (AMD EPYC).", "Together these used 19 vCPU-minutes."]}}